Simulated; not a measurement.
{"formula": "Sc3CoGa3Sn2", "space_group": "P-62m", "property": "electric field gradients and quadrupole couplings", "method": {"name": "r²SCAN", "program": "dft", "known_error": "In our tests on 74 crystals, 83 quadrupole couplings of various elements lay typically 10% from the measured ones, and within 25% four times in five, though small ones can be far off."}, "notes": ["The gradients are for atoms at rest. Vzz is the tensor's principal value of largest size. A coupling is the size of eQVzz/h, for the isotope's tabulated quadrupole moment Q (Stone, IAEA, INDC(NDS)-0833, 2021).", "Spin–orbit coupling is left out, which can move the gradients at and beside Sn. In our tests it moved some heavy elements' by next to nothing, and Bi's in Bi₂Se₃ by over half.", "The remaining notes are on the crystal's structure and ground state.", "r²SCAN puts the magnetic metals Cr, Fe and Co too low in energy beside many of their compounds, so one that has been made can seem unstable, most of all where that element is among its competing phases."], "caution": "Some of these results are doubtful; see the notes after them.", "values": {"sites": {"Sc": {"Vzz_1e21_V_per_m2": -0.74, "asymmetry": 0.42, "isotope": "45Sc", "quadrupole_coupling_size_MHz": 3.93, "highest_NQR_line_MHz": 0.826}, "Co": {"Vzz_1e21_V_per_m2": 4.35, "asymmetry": 0.0, "isotope": "59Co", "quadrupole_coupling_size_MHz": 44.2, "highest_NQR_line_MHz": 9.47}, "Ga": {"Vzz_1e21_V_per_m2": -8.94, "asymmetry": 0.24, "Vzz_axis": "along c", "isotope": "69Ga", "quadrupole_coupling_size_MHz": 37.0, "highest_NQR_line_MHz": 18.7}, "Sn": {"Vzz_1e21_V_per_m2": -13.9, "asymmetry": 0.0}}}, "structure": {"cell": {"a": 6.982, "c": 4.046}, "sites": [["Sc", "3f", 0.3694, 0, 0], ["Co", "1a", 0, 0, 0], ["Ga", "3g", 0.7782, 0, 0.5], ["Sn", "2d", "1/3", "2/3", 0.5]], "relaxed_in": "r²SCAN", "starting_structure": "a calculated one from the Alexandria database"}, "ground_state": {"method": "r²SCAN", "program": "dft", "energy_above_hull_meV_per_atom": 38, "magnetic_order": "none"}, "notes_on_the_results": {"notes": ["By Löwdin's projections, Ga's p orbital along the axis of Vzz holds 0.99 electrons, and the two across it 0.72 each on average. These counts move charge from anions to cations, so they compare only between sites with like neighbours, and to about 0.03 electron. In our tests such counts followed large changes of a gradient, but not always those of about 10%.", "At Sc, Co and Sn, a coarser mesh of k-points may change the gradient by up to a quarter, or by 0.04 × 10²¹ V/m² where it is small."]}, "run_times": {"this_property": ["r²SCAN single point with electric field gradients (9 atoms, 2,880 k-points): 24 s on 16 vCPUs (AMD EPYC).", "r²SCAN single point with electric field gradients (9 atoms, 1,296 k-points): 51 s on 4 vCPUs (AMD EPYC).", "r²SCAN single point (9 atoms, 588 k-points): 30 s on 4 vCPUs (AMD EPYC).", "Together these used 12 vCPU-minutes."]}}